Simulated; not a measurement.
{"formula": "CrCl3", "space_group": "R-3", "property": "magnetic ground state among collinear orders", "method": {"name": "r²SCAN+U+rVV10 (U = 1 eV on Cr)", "program": "dft", "known_error": "On oxides and halides with a U in our tests, it told rightly whether a magnet has a net moment or is an antiferromagnet in 158 of 184, missed measured ordered moments by 0.3 μB on average, and gave an order to 10 of 11 that really have none. Its competing phases and elements may have used one too. Put on one zero, their energies agreed within 0.13 meV per atom in nine of ten, but about one magnetic run in fifty ended in another state."}, "notes": ["The moments are spins alone, and a site's is that within a sphere whose radius is about 0.4 of its atom's shortest bond.", "In our tests on five chlorides and bromides, the gap in r²SCAN with a U was up to 1.5 eV too narrow."], "caution": "Some of these results are doubtful; see the notes after them.", "values": {"magnetic_order": "ferromagnetic", "kind_of_order_is_decided_in_this_method": false, "net_moment_μB_per_formula_unit": 3.0, "magnetisation_T": 0.39, "site_moments_μB": {"Cr": 2.74}, "list_of_orders": [{"order": "parallel spins", "energy_meV_per_magnetic_atom": 0}, {"order": "spins opposed in none of the Cr–Cr pairs at 3.45 Å, all at 5.74 Å and all at 6.71 Å", "energy_meV_per_magnetic_atom": 0.5}, {"order": "spins opposed in 1/3 of the Cr–Cr pairs at 3.45 Å, all at 5.74 Å and 5/9 at 6.71 Å", "energy_meV_per_magnetic_atom": 5.7}, {"order": "spins opposed in 1/3 of the Cr–Cr pairs at 3.45 Å, none at 5.74 Å and 4/9 at 6.71 Å", "energy_meV_per_magnetic_atom": 5.7}, {"order": "spins opposed in all of the Cr–Cr pairs at 3.45 Å, all at 5.74 Å and 1/3 at 6.71 Å", "energy_meV_per_magnetic_atom": 14.7}]}, "measured": ["Measured: ordered moment 2.86 μB (for Cr, at 5.5 K, by neutron diffraction, on a single crystal).", "Measured: saturation magnetisation 0.39 T (BiI3 type).", "Measured: saturation moment per atom 0.75 μB (rhombohedral low-temperature phase, in a saturating field, 2 K, magnetization)."], "structure": {"cell": {"a": 5.973, "c": 17.251}, "sites": [["Cr", "6c", 0, 0, 0.1665], ["Cl", "18f", 0.0007, 0.3532, 0.4226]], "relaxed_in": "r²SCAN+U+rVV10 (U = 1 eV on Cr)", "starting_structure": "a calculated one from the Materials Project"}, "ground_state": {"method": "r²SCAN+U+rVV10", "program": "dft", "energy_above_hull_meV_per_atom": 0}, "notes_on_the_results": {"notes": ["By their coarse meshes of k-points, the list's energies can be several meV off.", "The magnetic order is undecided, since the lowest states are too close to rank with confidence. One of them has opposed spins and no net moment, and the values are for another.", "This is the lowest state found from ten collinear starts. The list's distances and energies, per Cr, are from rougher runs with fewer k-points, on the structure relaxed from parallel spins. With the full k-points, and relaxed only where that promised a gain, the best other state lies 0.5 meV per Cr higher. The gap depends on the order: in r²SCAN+U+rVV10 and on the same k-points, another state, with opposed spins and no net moment, has a gap that is 0.15 eV wider. The list leaves out further states, from +5.8 up."]}}